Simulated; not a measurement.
{"step": "CH3CCH3* → CH3CCH2* + H*", "face": "tetragonal MoSi₂(110)", "about": "Part of a network of reactions for the thermal atomic layer deposition of MoSi2 on itself. The slab was cut from the crystal at rev-vdW-DF2's lattice (a = 3.215, c = 7.867 Å), and is 6.8 Å thick, with its lowest 50% of atoms held and Mo and Si outermost. In rev-vdW-DF2 its surface energy is 8% above that of the lowest face that was tried, (112), at chemical potentials midway between those of the film's equilibria with its two neighbouring solids. In rev-vdW-DF2's tests of this slab with Cl, CO and an adatom, a finer k-mesh than the energies' moved an energy of adsorption by up to 0.005 eV (0.2%), a wider cell (where the site was the same) by 0.007 eV (0.3%), and more held layers by 0.04 eV (2.1%), where the percentages are of those energies' mean size. The film is taken to be this form of the crystal, though it may grow in another, or be amorphous.", "method": "Plane-wave PAW DFT in our DFT code. rev-vdW-DF2 made the structures and vibrations, from starts that learned potentials proposed, and r²SCAN+rVV10, optB88-vdW and RPBE are single points on those structures. optB88-vdW is close kin to rev-vdW-DF2, so their agreement shows little, and RPBE has no dispersion, so it binds large fragments too weakly. A star marks what is adsorbed. Each fragment is alone in its cell on a clean face, where a film that grows is crowded and rough. Energies are electronic, with no zero-point energy unless they say so. The slab is Mo28Si56, with its lowest 42 atoms held, in a cell of 1.25 nm² by 22.5 Å, with a dipole correction. Its k-mesh is 2×2 shifted for structures and 3×3 for energies, which are extrapolated from a Gaussian smearing of 0.2 eV. Each energy had a search for lower electronic states. rev-vdW-DF2's also tested for a magnet, and the other methods have spin only where it found one. Wavenumbers are with the slab held still, so by the reduced mass the stretch of a bond to one of its atoms is too low, by up to about half where that atom is much the lighter. Reactants and products are each at their lowest found, and apart, from runs that aren't among those timed here. Atoms count as bonded within 1.22 times the sum of their covalent radii plus 0.1 Å, and hollows of different stacking aren't told apart.", "search": "The learned potential PET-MAD began 18 scans and 40 guesses with the bonds half made, and refined the lowest, which it also tried at 24 other places. Another learned potential climbed from 32 copies of the lowest tops. DFT tried 3 of the lowest paths, and a lower one may exist. Moves between sites and conformers are taken to be faster than the step. One calculator jumped between all these structures, which is the likely cause of any warning on its trajectory's energy.", "known_errors": ["Against 15 barriers of small molecules on Ru, Rh, Ir and NiAl, derived from measurements (three are those of functionals that match molecular beams, one of them RPBE), the mean absolute error was 0.41 eV (46% of the mean size) in rev-vdW-DF2, 0.50 (55%) in r²SCAN+rVV10, 0.35 (39%) in optB88-vdW and 0.16 (18%) in RPBE. On average rev-vdW-DF2 put the 7 from the gas 0.56 eV (77%) too low, the 5 splittings on the surface 0.29 eV (31%) too low and the 3 recombinations 0.28 eV (22%) too high. In rev-vdW-DF2, 29 differences between them of over 0.2 eV (0.87 on average) were 58% off, and 86% had the right sign. So rev-vdW-DF2 missed our pass mark (0.2 eV and 25%, with differences under 50% off and 85% right in sign). RPBE met it. Trends between faces are barely tested. No measured case had a halogen, a precursor or a large ligand, or was on Mo or a silicide.", "A random 162 steps were searched again on PET-MAD alone, about three times as hard and from another seed. In rev-vdW-DF2 its top was over 0.1 eV lower (about 14% of a typical barrier) in 24, and that much higher in 11. Only 10 of the lower ones were converged saddles that lead to the products, and those were at most 0.5 eV lower.", "As a test of the program alone, VASP made r²SCAN+rVV10 single points on the same structures for 1099 steps of smaller fragments without spin. Its barriers differed from our DFT code's by a mean 0.004 eV (0.6% of their mean size), and by at most 0.03."], "outcome": "The top is a saddle that was converged on DFT's forces, with a negative curvature along its mode. DFT relaxations from its two sides gave the structures before and after it. Those could stop at 0.05 eV/Å, so either may be a shelf and no true minimum.", "top_above_the_reactants_eV": {"rev-vdW-DF2": 0.65, "r²SCAN+rVV10": 0.79, "optB88-vdW": 0.68, "RPBE": 0.62, "range": "0.17 eV, 25% of their mean size (0.14 eV without RPBE)"}, "reaction_energy_eV": {"rev-vdW-DF2": -0.03, "r²SCAN+rVV10": 0.01, "optB88-vdW": 0.04, "RPBE": 0.15, "range": "0.18 eV, of values near zero (0.07 eV without RPBE)", "signs": "too near zero to tell"}, "rates": {"about": "By transition-state theory, at kT/h over the highest in free energy of the top and the two sides, with no tunnelling, diffusion or count of equivalent paths. Where two fragments meet, a constant is per site, and is to be multiplied by both coverages. The adsorbate's atoms vibrate harmonically on a rigid slab, with imaginary modes and those under 50 cm⁻¹ raised to that, which understates the entropy of what is loosely bound.", "°C": [200, 300, 400], "forward": {"rev-vdW-DF2_zero_point_change_to_the_top_eV": -0.12, "rev-vdW-DF2_prefactor_over_the_top_at_300_°C_per_s": "4.4e+12", "log10_rate_constant_per_s": {"rev-vdW-DF2": [6.9, 7.9, 8.7], "r²SCAN+rVV10": [5.4, 6.7, 7.6], "optB88-vdW": [6.6, 7.7, 8.5], "RPBE": [7.2, 8.2, 8.9], "range": [1.8, 1.5, 1.3], "range_without_RPBE": [1.5, 1.2, 1.1]}}, "backward": {"rev-vdW-DF2_zero_point_change_to_the_top_eV": 0.06, "rev-vdW-DF2_prefactor_over_the_top_at_300_°C_per_s": "2.0e+13", "log10_rate_constant_per_s": {"rev-vdW-DF2": [5.4, 6.8, 7.8], "r²SCAN+rVV10": [4.3, 5.9, 7.0], "optB88-vdW": [5.8, 7.2, 8.1], "RPBE": [7.7, 8.7, 9.4], "range": [3.4, 2.8, 2.4], "range_without_RPBE": [1.5, 1.3, 1.1]}}}, "in_rev-vdW-DF2": {"apart": {"CH3CCH3*": "H to 1 Mo (×2); C to 2 Si", "CH3CCH2*": "C to 1 Mo and 1 Si (×2); H to 1 Mo (×2); C to 1 Mo", "H*": "H to 1 Mo"}, "along_the_path": {"before": {"eV_against_the_top_on_the_structures_mesh": -0.64, "parting_C1–H4_Å": 1.13, "bonded": "H to 1 Mo (×2); C to 2 Si"}, "top": {"eV_against_the_top_on_the_structures_mesh": 0.0, "parting_C1–H4_Å": 1.71, "bonded": "C to 1 Mo; H to 1 Mo; C to 1 Mo and 1 Si"}, "after": {"eV_against_the_top_on_the_structures_mesh": -0.2, "parting_C1–H4_Å": 2.4, "bonded": "C to 1 Mo; H to 1 Mo and 1 Si; C to 1 Mo and 1 Si"}}, "at_the_top": {"bonds_to_the_slab_Å": {"C1–Mo(s)": [2.36], "H4–Mo(s)": [1.76], "C5–Si(s)": [1.9], "C5–Mo(s)": [2.41]}, "own_bonds_Å": {"C1–H2": 1.1, "C1–H3": 1.1, "C1–C5": 1.43, "C5–C6": 1.52, "C6–H7": 1.1, "C6–H8": 1.1, "C6–H9": 1.1}, "bader_charge_e": -1.04, "bader_charges_e": {"C1": -0.14, "H2": 0.03, "H3": 0.03, "H4": -0.17, "C5": -0.8, "C6": 0.02, "H7": -0.02, "H8": 0.01, "H9": 0.01}, "work_function_eV": {"clean": 4.45, "with_it": 4.13}, "d_band_centre_of_the_bonded_atoms_when_clean_eV": -0.11, "largest_move_of_a_slab_atom_Å": 0.31, "wavenumbers_cm-1": "722i 114 134 196 230 291 313 360 484 509 793 902 950 982 1033 1132 1238 1339 1405 1413 1429 1748 2873 2932 2938 2958 3010", "structure_Å": "C1 0.00 0.00 2.24; H2 -0.47 0.42 3.14; H3 1.08 0.19 2.22; H4 -0.57 1.41 1.45; C5 -0.53 -1.24 1.78; C6 -1.56 -1.88 2.71; H7 -2.03 -2.78 2.29; H8 -2.37 -1.18 2.99; H9 -1.04 -2.19 3.64; Mo(s) -0.73 0.39 0.03; Si(s) 0.17 -2.19 0.28"}}, "run_times": ["a search for a fragment's poses with the learned potential PET-MAD (93 atoms): 613 s on 16 vCPUs (Intel Xeon).", "a search for a step's saddles with the learned potential PET-MAD (93 atoms): 711 s on 16 vCPUs (Intel Xeon).", "rev-vdW-DF2 search for a saddle and its ends in our DFT code, with the learned potential PET-MAD choosing the steps (93 atoms): 687 s on 16 vCPUs (AMD EPYC).", "rev-vdW-DF2 relaxation of a slab in our DFT code (84 atoms): 23 s on 16 vCPUs (AMD EPYC).", "rev-vdW-DF2 single point on a slab in our DFT code, with a search for lower electronic states, 3 runs (84 to 93 atoms): 35 to 360 s each on 16 vCPUs (AMD EPYC, Intel Xeon).", "r²SCAN+rVV10 single point on a slab in our DFT code, with a search for lower electronic states, 2 runs (84 to 93 atoms): 199 to 251 s each on 16 vCPUs (AMD EPYC, Intel Xeon).", "optB88-vdW single point on a slab in our DFT code, with a search for lower electronic states, 2 runs (84 to 93 atoms): 63 to 68 s each on 16 vCPUs (Intel Xeon).", "RPBE single point on a slab in our DFT code, with a search for lower electronic states, 2 runs (84 to 93 atoms): 54 to 101 s each on 16 vCPUs (Intel Xeon).", "searches for saddles and their ends with a learned potential, and not DFT (93 atoms): 21 s on one shared H100.", "rev-vdW-DF2 force constants of an adsorbate by finite differences in our DFT code, 2 runs (93 atoms): 285 to 973 s each on 16 vCPUs (AMD EPYC, Intel Xeon)."]}